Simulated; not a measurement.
{"material": "amorphous SiO₂/largely crystalline HfO₂ with an oxide layer of 75% Lu and 25% Ba", "family": "dipole layers between amorphous silica and largely crystalline hafnia", "design": {"dopant": "Lu", "codopant": "Ba", "share": 25}, "added_cations_1e14_per_cm2": {"Ba": 1.81, "Lu": 5.44}, "method": "Learned potentials made this structure. NEP89 quenched the two films, and PET-MAD relaxed them, and then, with every mass set to 25 u, melted the middle of the stack at 5000 K, held it at 3200 K for 4.5 ps, cooled it to 1400 K in 9 ps and then to 100 K, and relaxed it. r²SCAN at 500 eV (PAW, Γ point, dipole correction) then relaxed it for up to 12 steps, towards 0.12 eV/Å. Atoms tagged 0 stayed where the potentials put them, and those tagged 2 moved as one body. The undoped stacks' and crystalline oxides' values were calculated beforehand in the DFT code, with the same PAW files. A threshold shift is the vacuum step of a blank, which is the same stack with a layer of HfO₂, less this stack's.", "check_against_measurements": "This method missed its check: for six elements, differences between mean shifts were 0.32 V off, where 0.25 was allowed and predicting no change gives 0.44. That supports a large change's direction, and not its size. The other quantities are unchecked. No measured shift was compared for Ba. No measured shift was compared for Lu.", "limits": "There is no silicon channel, gate metal or fixed charge, and the layer was put at the interface by hand. The potentials have no explicit long-range electrostatics. PET-MAD's energies favour large dipoles more than r²SCAN's do, so it probably exaggerates differences between layers. The slab's free faces can set its gap. The melt's height is fixed by an assumed volume for each oxide, which the added thickness mostly repeats.", "note": "This is one small glass. Its step scatters from glass to glass by 0.6 to 1.2 V, depending on the layer, so only the mean of many is a prediction. A state's shares are as the DFT code divides it among the atoms, and another division would give other shares.", "zero_of_the_shifts": "The blank only adds HfO₂ to HfO₂, which should shift nothing, yet its vacuum step lies 0.26 ± 0.05 V from that of the stack with no layer, for an unknown cause. So the zero of these shifts is unsure by about that much, and those from the blank were mostly more negative than the measured ones.", "threshold_shift_of_all_cells_V": {"mean": -0.548, "standard_error": 0.073, "cells": 128, "mean_from_the_stack_with_no_layer": -0.284}, "r2SCAN": {"vacuum_step_hafnia_less_silica_eV": -0.92, "slab_gap_eV": 4.562, "highest_filled_state_shares": {"Si": 0.0, "O": 0.95, "Hf": 0.04, "Lu": 0.0, "Ba": 0.0}, "lowest_empty_state_shares": {"Si": 0.01, "O": 0.42, "Hf": 0.54, "Lu": 0.03, "Ba": 0.0}, "threshold_shift_V": -0.921, "largest_force_left_eV_per_angstrom": 0.08, "dopants": {"Ba": {"effective_coordination_number": 4.78, "oxygen_bond_angstrom": 2.688, "share_of_its_oxygens_on_Si": 0.69, "share_of_its_oxygens_on_Hf": 0.38}, "Lu": {"effective_coordination_number": 4.96, "oxygen_bond_angstrom": 2.191, "share_of_its_oxygens_on_Si": 0.62, "share_of_its_oxygens_on_Hf": 0.5}}, "Si_O_Si_bridges": 39, "oxygens_on_one_Si": 18, "O_O_bonds": 0}, "structure_from_the_learned_potentials": {"cell_angstrom": [10.5, 10.5, 29.0], "elements": "Si O O O O Si Si O O O Si O Si O O Si Si O Si Si O O O O O O O Si O O Si O O O O O O O Si O Si Si O O Si O Si O O O O Si O O O O Si O O O Si O O Si O O Si O O Si Si Si O O O O Hf O O Hf Hf O O O O O Hf O O O O O Hf O O O Hf O O O O O O Hf O O Hf Hf Hf O O O O O Hf O O Hf Hf Hf O O Hf O O Hf O O O O Hf Hf O O Hf O Hf O Hf Hf O Hf Hf O O Lu Ba O O Lu O Lu O O O Lu Lu O Ba O Lu O O", "tags": "1111101001001000110101010100110100111100100110101001001000011110010110111121112112111211121211222122111121221212211111122222212121221122221222221111111111111111111", "positions_angstrom": [[9.603, 9.053, 15.684], [5.757, 8.988, 9.947], [2.365, 8.319, 11.071], [6.439, 9.341, 15.869], [8.418, 6.519, 13.171], [1.683, 9.349, 5.889], [9.174, 6.809, 9.612], [3.358, 4.165, 8.485], [4.925, 0.256, 5.646], [8.725, 8.051, 10.495], [9.61, 0.079, 6.073], [5.833, 0.377, 8.113], [3.78, 1.411, 11.35], [0.012, 7.313, 8.765], [5.95, 8.423, 5.317], [5.747, 9.278, 8.383], [8.015, 2.039, 10.057], [6.962, 3.101, 10.555], [7.364, 8.308, 6.161], [7.143, 0.074, 15.084], [2.105, 6.207, 7.732], [0.407, 5.915, 12.564], [8.967, 1.576, 5.895], [4.04, 4.748, 16.343], [4.511, 8.769, 7.438], [2.47, 0.456, 11.896], [7.072, 8.589, 7.744], [4.584, 9.181, 5.844], [9.445, 2.137, 10.998], [4.08, 2.604, 12.364], [1.116, 0.447, 8.194], [4.997, 0.374, 11.437], [8.209, 4.13, 6.585], [3.106, 8.949, 5.166], [6.85, 9.273, 12.381], [5.096, 6.762, 15.012], [7.519, 0.488, 10.436], [10.379, 1.715, 13.655], [8.014, 2.541, 6.817], [8.266, 6.064, 8.486], [6.339, 10.056, 11.055], [0.682, 6.831, 7.361], [0.907, 7.991, 6.282], [0.415, 9.578, 12.31], [3.433, 7.121, 11.359], [1.533, 2.036, 8.179], [10.115, 2.705, 12.389], [8.243, 2.182, 8.389], [1.49, 5.135, 10.106], [2.145, 10.183, 7.201], [6.48, 2.259, 6.41], [1.555, 9.729, 11.161], [10.131, 0.107, 7.631], [10.202, 5.732, 6.705], [5.914, 0.595, 14.162], [7.892, 6.78, 5.992], [8.597, 5.654, 6.936], [3.987, 2.076, 7.219], [8.492, 9.428, 5.754], [9.195, 5.557, 10.721], [5.4, 5.236, 15.526], [3.76, 6.401, 9.894], [9.133, 3.975, 12.891], [5.31, 1.259, 6.85], [0.48, 10.253, 5.195], [3.489, 1.92, 9.851], [3.064, 2.584, 8.417], [1.206, 10.31, 9.701], [4.69, 7.556, 12.197], [2.675, 5.5, 9.052], [1.478, 4.999, 11.728], [9.334, 5.5, 12.335], [1.865, 5.717, 18.079], [5.443, 3.135, 18.106], [1.93, 9.405, 22.02], [5.186, 0.406, 18.149], [0.323, 9.762, 18.406], [0.339, 10.163, 15.646], [8.928, 9.405, 22.019], [3.626, 9.607, 18.633], [1.875, 6.978, 19.667], [3.68, 9.078, 23.833], [0.186, 0.277, 20.173], [5.514, 4.168, 14.292], [8.842, 3.262, 18.085], [1.925, 1.432, 21.819], [0.203, 4.334, 18.373], [0.023, 8.127, 19.643], [3.565, 8.127, 20.069], [5.429, 4.153, 22.019], [3.011, 9.203, 14.329], [8.93, 4.157, 22.022], [5.366, 7.059, 19.717], [7.256, 8.028, 19.543], [3.678, 1.386, 23.773], [0.178, 6.638, 23.784], [3.68, 0.018, 22.302], [7.289, 5.52, 20.156], [7.179, 6.637, 23.778], [1.93, 4.156, 22.018], [1.9, 3.202, 18.114], [7.288, 0.344, 19.919], [3.694, 2.848, 19.886], [5.453, 1.715, 19.658], [0.182, 3.827, 23.832], [9.71, 0.925, 17.94], [5.429, 7.932, 23.409], [0.178, 0.02, 22.303], [7.058, 4.334, 18.452], [7.178, 3.827, 23.834], [7.167, 2.87, 19.928], [0.178, 9.08, 23.832], [8.927, 1.433, 21.822], [10.278, 4.209, 16.191], [3.691, 4.336, 18.398], [9.0, 5.884, 17.989], [3.673, 0.333, 20.234], [8.92, 1.767, 19.66], [8.892, 6.903, 19.747], [8.928, 7.933, 23.41], [8.93, 6.684, 21.825], [3.68, 6.636, 23.781], [5.428, 2.681, 23.408], [5.426, 1.432, 21.823], [0.178, 1.386, 23.775], [1.93, 1.818, 19.712], [7.177, 9.078, 23.833], [5.12, 8.325, 18.123], [5.427, 6.68, 21.825], [0.168, 5.574, 20.11], [8.929, 2.681, 23.408], [1.928, 7.934, 23.413], [9.094, 9.009, 17.237], [7.826, 1.293, 15.863], [0.179, 5.272, 22.31], [5.43, 9.403, 22.017], [3.68, 5.27, 22.308], [7.18, 1.385, 23.78], [1.65, 0.15, 14.056], [7.18, 5.268, 22.307], [1.928, 6.684, 21.828], [1.929, 2.681, 23.405], [7.18, 0.019, 22.306], [3.679, 3.827, 23.833], [0.156, 2.895, 19.906], [6.884, 9.547, 18.026], [2.348, 6.843, 15.709], [3.542, 5.578, 20.113], [8.53, 9.652, 14.53], [9.748, 2.029, 16.089], [2.668, 1.558, 14.784], [4.594, 2.27, 14.371], [10.04, 7.556, 15.278], [1.074, 3.459, 12.042], [1.975, 8.42, 18.013], [8.906, 5.752, 15.829], [5.093, 8.667, 14.003], [5.4, 5.625, 18.411], [5.829, 4.81, 11.77], [2.855, 5.76, 12.19], [8.86, 8.6, 12.471], [6.896, 5.083, 16.298], [2.013, 0.432, 18.228]]}, "structure_after_r2SCAN": {"cell_angstrom": [10.5, 10.5, 29.0], "elements": "Si O O O O Si Si O O O Si O Si O O Si Si O Si Si O O O O O O O Si O O Si O O O O O O O Si O Si Si O O Si O Si O O O O Si O O O O Si O O O Si O O Si O O Si O O Si Si Si O O O O Hf O O Hf Hf O O O O O Hf O O O O O Hf O O O Hf O O O O O O Hf O O Hf Hf Hf O O O O O Hf O O Hf Hf Hf O O Hf O O Hf O O O O Hf Hf O O Hf O Hf O Hf Hf O Hf Hf O O Lu Ba O O Lu O Lu O O O Lu Lu O Ba O Lu O O", "tags": "1111101001001000110101010100110100111100100110101001001000011110010110111121112112111211121211222122111121221212211111122222212121221122221222221111111111111111111", "positions_angstrom": [[9.462, 9.581, 15.294], [5.782, 8.994, 9.94], [2.307, 8.398, 11.017], [6.472, 9.827, 15.401], [8.304, 6.539, 13.035], [1.683, 9.349, 5.889], [9.178, 6.824, 9.595], [3.358, 4.165, 8.485], [4.925, 0.256, 5.646], [8.727, 8.038, 10.506], [9.61, 0.079, 6.073], [5.833, 0.377, 8.113], [3.801, 1.501, 11.312], [0.012, 7.313, 8.765], [5.95, 8.423, 5.317], [5.747, 9.278, 8.383], [8.018, 2.053, 10.03], [6.957, 3.098, 10.518], [7.364, 8.308, 6.161], [7.065, 0.637, 14.642], [2.105, 6.207, 7.732], [0.326, 6.019, 12.518], [8.967, 1.576, 5.895], [3.976, 4.958, 15.722], [4.511, 8.769, 7.438], [2.457, 0.587, 11.836], [7.072, 8.589, 7.744], [4.584, 9.181, 5.844], [9.465, 2.181, 10.917], [4.029, 2.79, 12.2], [1.116, 0.447, 8.194], [4.958, 0.39, 11.367], [8.209, 4.13, 6.585], [3.106, 8.949, 5.166], [6.836, 9.363, 12.352], [4.99, 7.196, 14.798], [7.537, 0.505, 10.41], [10.412, 1.903, 13.571], [8.014, 2.541, 6.817], [8.266, 6.064, 8.486], [6.33, 10.113, 11.014], [0.682, 6.831, 7.361], [0.907, 7.991, 6.282], [0.394, 9.723, 12.273], [3.395, 7.229, 11.31], [1.533, 2.036, 8.179], [10.112, 2.811, 12.27], [8.243, 2.182, 8.389], [1.467, 5.209, 10.085], [2.145, 10.183, 7.201], [6.48, 2.259, 6.41], [1.544, 9.829, 11.154], [10.131, 0.107, 7.631], [10.202, 5.732, 6.705], [5.818, 1.096, 13.747], [7.892, 6.78, 5.992], [8.597, 5.654, 6.936], [3.987, 2.076, 7.219], [8.492, 9.428, 5.754], [9.187, 5.529, 10.65], [5.333, 5.642, 15.041], [3.744, 6.434, 9.879], [9.091, 4.016, 12.811], [5.31, 1.259, 6.85], [0.48, 10.253, 5.195], [3.528, 1.883, 9.783], [3.064, 2.584, 8.417], [1.177, 10.344, 9.687], [4.646, 7.719, 12.1], [2.675, 5.5, 9.052], [1.44, 5.122, 11.703], [9.276, 5.536, 12.256], [1.804, 6.266, 17.497], [5.364, 3.685, 17.564], [1.833, 10.031, 21.421], [5.094, 0.989, 17.544], [0.258, 10.316, 17.819], [0.369, 10.399, 15.469], [8.832, 10.031, 21.419], [3.542, 10.167, 18.04], [1.804, 7.571, 19.077], [3.583, 9.704, 23.233], [0.102, 0.896, 19.575], [5.514, 4.692, 13.733], [8.748, 3.827, 17.499], [1.829, 2.058, 21.219], [0.124, 4.932, 17.827], [-0.048, 8.721, 19.09], [3.491, 8.719, 19.496], [5.332, 4.779, 21.419], [2.964, 9.48, 14.171], [8.833, 4.782, 21.423], [5.268, 7.613, 19.114], [7.148, 8.626, 19.042], [3.582, 2.012, 23.174], [0.081, 7.264, 23.184], [3.584, 0.643, 21.703], [7.159, 6.138, 19.57], [7.083, 7.262, 23.179], [1.834, 4.782, 21.418], [1.791, 3.759, 17.54], [7.171, 0.939, 19.372], [3.592, 3.432, 19.312], [5.354, 2.28, 19.075], [0.085, 4.453, 23.232], [9.531, 1.43, 17.363], [5.332, 8.558, 22.809], [0.081, 0.645, 21.704], [6.96, 4.904, 17.927], [7.081, 4.453, 23.234], [7.086, 3.454, 19.376], [0.082, 9.706, 23.232], [8.83, 2.059, 21.222], [10.228, 4.837, 15.659], [3.595, 4.864, 17.842], [8.877, 6.444, 17.465], [3.587, 0.928, 19.628], [8.828, 2.349, 19.09], [8.803, 7.538, 19.165], [8.832, 8.559, 22.81], [8.834, 7.31, 21.225], [3.584, 7.262, 23.181], [5.332, 3.307, 22.809], [5.33, 2.058, 21.223], [0.082, 2.012, 23.176], [1.825, 2.385, 19.119], [7.08, 9.704, 23.234], [5.058, 8.903, 17.56], [5.33, 7.306, 21.226], [0.083, 6.182, 19.522], [8.832, 3.307, 22.808], [1.831, 8.56, 22.813], [8.941, 9.428, 16.818], [7.577, 1.924, 15.452], [0.083, 5.897, 21.71], [5.333, 10.029, 21.417], [3.583, 5.896, 21.708], [7.083, 2.011, 23.18], [1.687, 0.482, 13.956], [7.083, 5.894, 21.707], [1.831, 7.31, 21.228], [1.832, 3.307, 22.805], [7.084, 0.645, 21.706], [3.582, 4.453, 23.233], [0.045, 3.491, 19.319], [6.816, 10.131, 17.553], [2.177, 7.098, 15.05], [3.468, 6.172, 19.522], [8.548, 10.388, 14.165], [9.514, 2.681, 15.638], [2.731, 1.874, 14.641], [4.577, 2.798, 14.237], [9.701, 8.13, 14.62], [1.054, 3.581, 11.979], [1.901, 8.964, 17.47], [8.738, 6.26, 15.327], [5.049, 9.051, 13.792], [5.277, 6.185, 17.769], [5.942, 5.093, 11.29], [2.774, 5.926, 12.196], [8.886, 8.723, 12.464], [6.816, 5.453, 15.802], [1.924, 1.001, 17.648]]}, "run_times": ["melt and quench of 2 cells with the learned potential PET-MAD, 64 runs (163 atoms): 1,997 to 6,034 s each on 4 vCPUs (AMD EPYC, Intel Xeon).", "r²SCAN relaxation, 128 runs (163 atoms): 150 to 2,032 s each on 16 vCPUs (AMD EPYC, Intel Xeon).", "HSE06 single point, 4 runs (163 atoms): 460 to 1,134 s each on 16 vCPUs (AMD EPYC, Intel Xeon)."]}